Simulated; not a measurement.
{"formula": "Ba2Zr6BBr17", "space_group": "I4/m", "property": "electric field gradients and quadrupole couplings", "method": {"name": "r²SCAN+rVV10", "program": "dft", "known_error": "In our tests on 74 crystals, 83 quadrupole couplings of various elements lay typically 10% from the measured ones, and within 25% four times in five, though small ones can be far off."}, "notes": ["The gradients are for atoms at rest. Vzz is the tensor's principal value of largest size. A coupling is the size of eQVzz/h, for the isotope's tabulated quadrupole moment Q (Stone, IAEA, INDC(NDS)-0833, 2021). A site's number counts its element's sites in the structure's order.", "The remaining notes are on the crystal's structure and ground state.", "The gap of a halide in r²SCAN+rVV10 is typically 25 to 35% too narrow, by our tests."], "values": {"sites": {"Ba": {"Vzz_1e21_V_per_m2": -8.62, "asymmetry": 0.0, "isotope": "137Ba", "quadrupole_coupling_size_MHz": 49.2, "highest_NQR_line_MHz": 24.6}, "Zr1": {"Vzz_1e21_V_per_m2": -9.99, "asymmetry": 0.0, "isotope": "91Zr", "quadrupole_coupling_size_MHz": 42.5, "highest_NQR_line_MHz": 12.8}, "Zr2": {"Vzz_1e21_V_per_m2": -9.27, "asymmetry": 0.18, "isotope": "91Zr", "quadrupole_coupling_size_MHz": 39.5, "highest_NQR_line_MHz": 11.8}, "B": {"Vzz_1e21_V_per_m2": 0.046, "asymmetry": 0.0, "isotope": "11B", "quadrupole_coupling_size_MHz": 0.045, "highest_NQR_line_MHz": 0.023}, "Br1": {"Vzz_1e21_V_per_m2": 28.3, "asymmetry": 0.0, "Vzz_axis": "along c (towards a neighbouring Zr)", "isotope": "79Br", "quadrupole_coupling_size_MHz": 211, "highest_NQR_line_MHz": 106}, "Br2": {"Vzz_1e21_V_per_m2": 8.75, "asymmetry": 0.75, "Vzz_axis": "at right angles to c (towards a neighbouring Zr)", "isotope": "79Br", "quadrupole_coupling_size_MHz": 65.3, "highest_NQR_line_MHz": 35.6}, "Br3": {"Vzz_1e21_V_per_m2": -9.2, "asymmetry": 0.64, "Vzz_axis": "along c", "isotope": "79Br", "quadrupole_coupling_size_MHz": 68.7, "highest_NQR_line_MHz": 36.6}, "Br4": {"Vzz_1e21_V_per_m2": -10.6, "asymmetry": 0.74, "Vzz_axis": "at 86° to its shortest bond (to Zr)", "isotope": "79Br", "quadrupole_coupling_size_MHz": 79.4, "highest_NQR_line_MHz": 43.2}}}, "structure": {"cell": {"a": 11.995, "c": 10.345}, "sites": [["Ba", "4d", 0, 0.5, 0.25], ["Zr", "4e", 0, 0, 0.2267], ["Zr", "8h", 0.0696, 0.1811, 0], ["B", "2a", 0, 0, 0], ["Br", "2b", 0, 0, 0.5], ["Br", "8h", 0.1449, 0.4074, 0], ["Br", "8h", 0.1274, 0.712, 0], ["Br", "16i", 0.0839, 0.2075, 0.257]], "relaxed_in": "r²SCAN+rVV10", "starting_structure": "a guess, made by putting other elements into another crystal's structure, and relaxing or resizing it with learned potentials"}, "ground_state": {"method": "r²SCAN+rVV10", "program": "dft", "energy_above_hull_meV_per_atom": 0, "magnetic_order": "none"}, "notes_on_the_results": {"notes": ["By Löwdin's projections, Br1's p orbital along the axis of Vzz holds 1.68 electrons, and the two across it 1.93 each on average; Br3's p orbital along the axis of Vzz holds 1.84 electrons, and the two across it 1.74 each on average; Br4's p orbital along the axis of Vzz holds 1.85 electrons, and the two across it 1.73 each on average. These counts move charge from anions to cations, so they compare only between sites with like neighbours, and to about 0.03 electron. In our tests such counts followed large changes of a gradient, but not always those of about 10%."]}, "run_times": {"this_property": ["r²SCAN+rVV10 single point with electric field gradients (26 atoms, 4×4×4 k-mesh): 29 s on 16 vCPUs (Intel Xeon).", "r²SCAN+rVV10 single point (26 atoms, 4×4×4 k-mesh): 21 s on 16 vCPUs (AMD EPYC).", "Together these used 13 vCPU-minutes."]}}